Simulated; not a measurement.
{"film": "amorphous Ga–Zn oxide (Ga:Zn = 2:1)", "defect": "one H in an oxygen vacancy", "method": "Plane-wave PAW DFT in VASP 6.6.1, with the potentials In_d, Ga_d_GW, Zn, O and H, at 450 eV, in a periodic amorphous cell of about 72 metal atoms, made self-consistent at the one k-point (¼, ¼, ¼). Each run begins with a rough one in PBEsol, which in a charged cell gives a BRMIX warning, as it starts from neutral atoms. Every run is a single point at a structure that r²SCAN relaxed in our DFT code, in a cell that a learned potential had quenched. A defect's structure is a minimum from a search about one site. It needn't be the lowest there, nor its charge the stable one. The cell has one defect for about 100 O, and a uniform background cancels any charge. Its O are matched to the perfect film's by the least movement, which also names any vacant site, and a distance from the defect is from the nearest of that site and its H. r²SCAN and LAK are meta-GGAs, and HSE06 is a screened hybrid. A quadrupole coupling, as NMR sees it, is C_Q = eQV_zz/h, where V_zz is the largest principal value in size of the electric field gradient at the nucleus, with the atoms at rest and no spin. η is that tensor's asymmetry, from 0 to 1, and near 1 the sign of C_Q means little. Q is 2.85783 for ²H, −25.58 for ¹⁷O, 772 for ¹¹⁵In, 107 for ⁷¹Ga and 122 for ⁶⁷Zn, in mb (Pyykkö, Mol. Phys. 116, 1328, 2018), the last good to 8%. The cores are frozen, so their polarisation is left out. The atoms described are any H, any hydroxyl's O, the nearest metal to any H on metal and, where electrons are trapped, the nearby metal or pair of metals whose spheres gain most s electrons in r²SCAN. Beside an H, those must also match the metals that hold the electrons in our DFT code. If that leaves no O or no metal, the most changed one is added, which is that within 4 Å whose 1s level the defect moves most, up or down. In, Ga and Zn count as bonded to O within 2.65, 2.35 and 2.5 Å, and to H within 2.45, 2.2 and 2.25, and H to O within 1.3.", "film's_making": "The film is modelled by 8 cubic, periodic and stoichiometric cells of 168 atoms, with no surface and no hydrogen of their own. A learned potential cooled each from a melt, at 10 K/ps from 1,900 to 700 K, at no pressure. r²SCAN relaxed the cells to zero pressure, though a cube keeps a shear stress of about 1 GPa, and aged them: it put a vacancy (neutral, and +2) or a proton at each O, or a hydride beside each metal atom, relaxed, undid that and relaxed again, and kept any form that was over 0.04 eV lower with no O–O or metal–metal bond. A wider search can still find lower ones. A sputtered or ALD film isn't made so, and its structure may differ.", "known_errors": "Against PySCF's r²SCAN with all electrons in 11 small molecules, the gradients at In, Ga and Zn were on average 10 to 12% too small with the usual potentials, and 2 to 4% with semicore ones, which free the next s and p shells. With either they were about 4% too small at O, and 3% too large at H. In four cells of amorphous InGaZnO₄, semicore potentials raised In's by 10%, Ga's by 9% and Zn's by 4%. No value here is corrected for that. In five defects' cells with the usual potentials, a cutoff of 600 eV or four k-points moved an element's in r²SCAN by under 1% on average. No larger cell was tried, and no second code has repeated a film.", "lab_check": "Against seven measured couplings of Zn, Ga and O in crystalline oxides and hydroxides, r²SCAN's median miss was 20%, which misses our bar of 15%, LAK's 20% and HSE06's 18%. r²SCAN's were 20 to 26% too small at three Ga, 43% at the one Zn, and up to 17% too large at three O. With semicore potentials, which we tried afterwards, its median miss was 18%. We found none at In or H, or in a film.", "series": "Quadrupole couplings: single H atoms in oxygen vacancies in amorphous Ga–Zn oxide (Ga:Zn = 2:1)", "cell": {"name": "cell 1, site 127", "atoms_with_no_defect": "Ga48 Zn24 O96", "side_Å": 12.83, "film's_density_g/cm³": 5.08}, "charge": "−1", "hydrogen_is": "H on metal", "metals_about_the_vacant_site_in_the_perfect_film": "Ga2Zn", "atoms_within_4_Å_of_the_defect_or_described_below,_by_their_numbers_in_this_cell,_xyz_in_Å": "the vacant site: -0.65 -1.14 -1.49; H 167: 0.00 0.00 0.00; Ga 28: -1.75 -1.21 -0.62; Zn 66: -0.05 -2.29 -2.30; Ga 7: 0.76 0.36 -1.32; Ga 33: -1.46 0.85 1.41; O 125: 1.38 -0.93 -2.42; O 161: -1.71 -1.03 1.29; O 130: 1.88 1.48 -0.38; O 73: -2.26 0.75 -0.63; O 80: 0.67 -2.64 0.74; O 145: -0.92 2.57 0.71; O 81: -0.19 1.51 -2.53; Zn 56: -1.36 2.48 -1.16; Zn 61: 1.00 2.78 0.80; Zn 63: -1.73 0.72 -3.70; O 163: -3.74 -1.52 -0.97; O 159: -0.37 1.09 2.99; O 137: 1.00 -3.89 -1.76; Zn 57: 1.34 -1.78 2.33; O 150: -2.46 -3.18 -3.30; O 157: -3.32 -0.10 -3.15; Ga 8: -3.63 -1.84 -2.79; O 110: 0.16 -2.87 -4.33; O 87: 2.33 -0.17 2.60; O 88: -2.07 -4.26 -0.39; Ga 38: -0.52 -4.08 0.61; Ga 14: 2.03 -3.32 -0.36; O 113: 3.25 -1.91 -0.39; Ga 27: 1.43 1.32 3.27; Ga 43: -4.00 0.69 -1.39; Zn 58: -1.55 -2.28 2.78; O 108: -0.34 0.65 -5.00; Zn 59: 3.25 -1.24 -2.25", "about_this_form": ["Its H is bonded as at charge +1, and metals nearby trap the two further electrons. Except in Ga-rich films with no In, such forms nearly always lie over their site's form at +1 in HSE06, even with the Fermi level at the conduction edge."], "nuclei": [{"nucleus": "²H of atom 167", "is": "an H on metal", "neighbours_(and_how_many_O_each_metal_has)": "Ga at 1.57 Å (3 O); nearest O at 2.38 and 2.42 Å", "C_Q_MHz": {"r²SCAN": 0.076, "LAK": 0.079, "HSE06": 0.077}, "η": {"r²SCAN": 0.12, "LAK": 0.12, "HSE06": 0.12}}, {"nucleus": "¹⁷O of atom 161", "is": "the most changed O within 4 Å", "neighbours_(and_how_many_O_each_metal_has)": "Ga at 1.90 Å (5 O), Ga at 1.91 Å (3 O), Zn at 1.95 Å (4 O)", "from_the_defect_Å": 2.38, "in_the_perfect_film": "Ga at 1.83 Å (4 O), Ga at 1.89 Å (4 O), Zn at 2.02 Å (4 O)", "moved_from_there_Å": 0.28, "in_the_perfect_film_in_r²SCAN": {"C_Q_MHz": 6.16, "η": 0.2}, "C_Q_MHz": {"r²SCAN": 6.11, "LAK": 5.77, "HSE06": 6.29}, "η": {"r²SCAN": 0.1, "LAK": 0.09, "HSE06": 0.11}}, {"nucleus": "⁷¹Ga of atom 7", "is": "the nearest metal to an H on metal", "neighbours": "O at 1.81, 1.84 and 1.92 Å; H at 1.57 Å; nearest metal Zn at 2.94 Å", "from_the_defect_Å": 1.57, "in_the_perfect_film": "O at 1.82, 1.86, 1.88 and 1.89 Å; nearest metal Zn at 2.79 Å", "moved_from_there_Å": 0.42, "in_the_perfect_film_in_r²SCAN": {"C_Q_MHz": 15.5, "η": 0.98}, "C_Q_MHz": {"r²SCAN": -22.7, "LAK": -22.7, "HSE06": -23.5}, "η": {"r²SCAN": 0.69, "LAK": 0.69, "HSE06": 0.68}}, {"nucleus": "⁷¹Ga of atom 28", "is": "a metal with a share of the trapped electrons", "neighbours": "O at 1.91, 2.02 and 2.04 Å; nearest metal Zn at 2.63 Å", "from_the_defect_Å": 1.41, "in_the_perfect_film": "O at 1.81, 1.83, 1.85 and 1.89 Å; nearest metal Ga at 2.84 Å", "moved_from_there_Å": 0.46, "s_electrons_gained_in_r²SCAN": 0.14, "in_the_perfect_film_in_r²SCAN": {"C_Q_MHz": 17.2, "η": 0.33}, "C_Q_MHz": {"r²SCAN": -32.2, "LAK": -33.9, "HSE06": -33.6}, "η": {"r²SCAN": 0.46, "LAK": 0.44, "HSE06": 0.45}}], "other_atoms_within_4_Å": {"columns": "the atom (and its neighbours), its distance from the defect in Å, C_Q in MHz in the perfect film in r²SCAN, the same here in r²SCAN, LAK and HSE06, and η here in r²SCAN", "rows": ["Zn 66 (3 O, was 4 O) 1.53 18.8 15.4 16.2 16.2 0.52", "Ga 33 (5 O, was 4 O) 2.21 -13.1 -16.4 -16.6 -17.1 0.47", "O 125 (GaZn2) 2.25 -3.61 4.53 4.27 4.65 0.60", "O 130 (Ga2Zn) 2.42 5.44 5.07 4.72 5.24 0.36", "O 73 (Ga3Zn, was Ga2Zn) 2.46 3.79 2.49 2.41 2.62 0.65", "O 80 (Ga2Zn) 2.83 5.17 4.97 4.75 5.07 0.47", "O 145 (GaZn3) 2.83 -2.70 -1.95 -1.87 -2.04 0.43", "O 81 (Ga2Zn2) 2.88 3.33 3.38 3.20 3.49 0.83", "Zn 56 (4 O) 3.06 -25.1 25.5 26.0 26.0 0.92", "Zn 61 (4 O) 3.06 -19.6 -17.0 -17.2 -17.7 0.77", "Zn 63 (4 O) 3.08 -28.4 -30.1 -30.3 -31.6 0.61", "O 163 (Ga3Zn, was Ga2Zn) 3.16 4.44 1.60 1.51 1.64 0.64", "O 159 (Ga3) 3.20 5.57 5.58 5.21 5.77 0.30", "O 137 (GaZn2) 3.22 4.82 5.34 5.08 5.45 0.27", "Zn 57 (4 O) 3.23 24.3 24.8 25.2 25.2 0.63", "O 150 (Ga3) 3.27 5.17 5.48 5.27 5.66 0.31", "O 157 (Ga2Zn) 3.31 4.92 4.29 4.07 4.38 0.37", "Ga 8 (4 O) 3.33 16.3 -13.7 -13.6 -14.1 0.92", "O 110 (Ga2Zn) 3.42 5.21 5.48 5.13 5.67 0.73", "O 87 (Ga2Zn) 3.49 5.65 5.56 5.10 5.78 0.41", "O 88 (Ga2Zn) 3.60 -5.34 -5.39 -5.14 -5.57 0.94", "Ga 38 (4 O) 3.62 -15.6 -15.9 -16.0 -16.6 0.15", "Ga 14 (4 O) 3.63 17.2 18.8 18.9 19.4 0.94", "O 113 (Ga2Zn) 3.79 3.67 3.27 3.07 3.41 0.74", "Ga 27 (4 O) 3.80 -9.5 -8.5 -8.4 -8.8 0.15", "Ga 43 (6 O, was 5 O) 3.82 15.3 12.8 12.8 13.1 0.53", "Zn 58 (4 O) 3.91 -16.0 -17.5 -17.6 -17.9 0.85", "O 108 (Ga2Zn) 3.95 5.86 5.98 5.61 6.13 0.60", "Zn 59 (4 O) 3.98 -21.8 -19.9 -20.0 -20.9 0.74"]}, "run_times": ["r²SCAN ground state, with core levels and field gradients, in VASP, 2 runs (168 atoms): 523 to 550 s each on 16 vCPUs (AMD EPYC, Intel Xeon).", "LAK ground state, with core levels and field gradients, in VASP (168 atoms): 563 s on 16 vCPUs (Intel Xeon).", "HSE06 ground state, with core levels and field gradients, in VASP (168 atoms): 4,005 s on 16 vCPUs (AMD EPYC)."]}